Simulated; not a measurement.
{"formula": "Sb2S3", "space_group": "C2/m", "property": "point defect", "of": {"defect": "interstitial H"}, "method": {"name": "HSE06 supercell at one k-point, with the atoms held where r²SCAN+rVV10 left them after a search in PBEsol, and corrected for its size", "program": "VASP 6.6.1, with our DFT code for the band gap and the permittivities, and pydefect 0.10.1 for the correction", "known_error": "Hydrogen's levels were 0.09 eV from measured ones on average in eight semiconductors."}, "notes": ["Charges from +1 to −1 were calculated, in a supercell of 50 atoms whose images lie 9.5 Å apart. There, at one mean-value k-point, away from Γ, VASP relaxed twelve defect structures with PBEsol, and then, with r²SCAN+rVV10, the best at each charge that the defect held. A relaxation stops, often at its first step in the second functional, once it is predicted to gain under 4 meV more in the first or 8 meV in the second, and that gain is counted. One that runs out of steps may have up to 50 meV left. The size correction (after Kumagai and Oba) uses a static permittivity of 7 to 92 by axis.", "Only its likeliest places were calculated, so a lower one may have been missed. Only the nearest neighbours are listed, so longer bonds may be left out.", "The remaining notes are on the crystal's structure and ground state.", "The gap in r²SCAN+rVV10 is typically 20 to 30% too narrow, by our tests."], "caution": "The crystal's structure or ground state is in some doubt; see the notes after the results.", "values": {"host_band_gap_eV": 1.76, "stable_charges": [1, -1], "transition_levels": [{"charges": "+1/-1", "above_valence_band_eV": 1.38, "below_conduction_band_eV": 0.39}]}, "structure": {"cell": {"a": 14.374, "b": 3.793, "c": 9.482, "beta": 97.82}, "sites": [["Sb", "4i", 0.0068, 0, 0.2928], ["Sb", "4i", 0.2461, 0, 0.6832], ["S", "4i", 0.1509, 0, 0.1715], ["S", "4i", 0.3533, 0, 0.5034], ["S", "4i", 0.4301, 0, 0.1468]], "relaxed_in": "r²SCAN+rVV10", "starting_structure": "a guess, made by putting other elements into another crystal's structure, and relaxing or resizing it with learned potentials"}, "ground_state": {"method": "r²SCAN+rVV10", "program": "our DFT code", "energy_above_hull_meV_per_atom": 41, "magnetic_order": "none"}, "notes_on_the_results": {"notes": ["VASP then ran HSE06 on three of the defect's structures and on the perfect cell, with the atoms held. Those are the states that were stable in r²SCAN or might become so, and the hybrid hasn't tested any other charge. The valence-band top is the perfect cell's highest level, moved by r²SCAN's step from its k-point to the true top, and the gap of 1.8 eV is HSE06's by our DFT code. These values leave out spin–orbit coupling, which narrows the ground state's gap by 0.04 eV.", "As the Fermi level rises through the gap, the defect's charge goes from +1 to −1. (+1/−1) lies 1.38 eV above the valence-band top and 0.39 eV below the conduction-band bottom. It takes more than one electron at once (negative U), and there the charge 0 lies 0.38 eV higher by a hydrogen-like estimate.", "Counting from the valence-band top, the study from r²SCAN+rVV10's energies, in the same gap, has (+1/−1) at 1.30 eV.", "At a charge of +1, it has 1 S at 1.33 Å. At a charge of −1, it has 1 Sb at 1.72 Å, and one Sb atom has moved 0.8 Å towards it.", "The remaining notes are on the crystal's structure and ground state.", "Started from a learned potential's guess instead, DFT relaxes the crystal into another form, with space group C2/m and 24.91 Å³ per atom, which is 13 meV per atom lower.", "The crystal lies 41 meV per atom above another structure of this formula, one from the Materials Project in space group Pnma."]}, "run_times": {"this_property": ["Our DFT code, r²SCAN single point, 2 runs (10 atoms): 8 s (40 k-points) and 14 s (144 k-points) on 4 vCPUs (AMD EPYC).", "Our DFT code, r²SCAN single point with band energies (10 atoms, 40 k-points, bands at 98 k-points): 8 s on 16 vCPUs (AMD EPYC).", "Our DFT code, r²SCAN single point with band energies, 4 runs (10 atoms): from 8 s (40 k-points, bands at 10 k-points) to 21 s (80 k-points, bands at 4 k-points) on 4 vCPUs (AMD EPYC), summing to 55 s.", "Our DFT code, HSE06 single point with band energies (10 atoms, 60 k-points, bands at 6 k-points): 2.8 min on 16 vCPUs (AMD EPYC).", "Our DFT code, r²SCAN DFPT Γ-point phonons, permittivity and Born charges with their ground state (10 atoms, 108 k-points, further k-points of its own for the field's response): 50 s on 16 vCPUs (AMD EPYC).", "Our DFT code, r²SCAN DFPT Γ-point phonons with their ground state (10 atoms, 432 k-points): 79 s on 16 vCPUs (AMD EPYC).", "pydefect, finite-size charge corrections, 14 runs: 3 to 4 s each on 4 vCPUs (AMD EPYC), summing to 48 s.", "Its runs, timed or not, include those on the perfect crystal, and the semilocal search for the defect's structures."]}}